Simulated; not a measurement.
{"formula": "LiSn2As2", "space_group": "R-3m", "property": "relaxed structure and ground state", "method": {"name": "BEEF-vdW", "program": "VASP 6.6.1", "in_general": "The crystal is relaxed with density functional theory in VASP, a plane-wave PAW code, using BEEF-vdW, a nonlocal van der Waals functional that was trained on molecules, solids and surfaces, with spin. DFT starts from a learned potential's guess (PET-MAD or PET-OMat) where that lies near the starting structure, and from the starting structure too where the guess goes far. A few collinear magnetic orders are tried wherever a moment survives, and the relaxation keeps the starting symmetry unless such an order lowers it. All this is at 0 K, for perfectly ordered crystals, without zero-point energy, spin–orbit coupling or a Hubbard U. VASP gives the energies, forces and stresses, and our own optimiser moves the atoms and the cell, with the stress corrected for the finite cutoff.", "caveats": ["The real crystal has Sn in place of some of this Li. This is the ideal LiSn₂As₂."]}, "structure": {"cell": {"a": 4.074, "c": 26.04}, "sites": [["Li", "3a", 0, 0, 0], ["Sn", "6c", 0, 0, 0.2164], ["As", "6c", 0, 0, 0.396]], "relaxed_in": "BEEF-vdW", "starting_structure": "a calculated one, made by putting other elements into a structure from the Materials Project or the Crystallography Open Database and relaxing it with the learned potential PET-OMat", "before_relaxation": {"space_group": "R-3m", "cell": {"a": 4.015, "c": 26.041}, "sites": [["Li", "3a", 0, 0, 0], ["Sn", "6c", 0, 0, 0.2144], ["As", "6c", 0, 0, 0.3977]]}}, "values": {"volume_Å3_per_atom": 24.96, "density_g_per_cm3": 5.25, "formation_energy_eV_per_atom": -0.245, "band_gap_eV": 0.0, "magnetic_order": "none"}, "notes_on_the_results": {"notes": ["Relaxed LiSn₂As₂: space group R-3m, 5 atoms in the primitive cell, 24.96 Å³ per atom, 5.25 g/cm³", "Neighbours: Li has 6 As at 2.86 Å [LiAs₆ octahedron]. Sn has 3 As at 2.74 Å and 3 Sn at 3.50 Å. As has 3 Sn at 2.74 Å and 3 Li at 2.86 Å. The shortest Li–Sn distance is 3.85 Å.", "The strongest bonds, judged by their lengths, form layers, and the shortest contact between those is Sn–Sn at 3.50 Å.", "Formation energy: −0.245 eV per atom, from bcc Li (space group Im-3m), grey Sn (space group Fd-3m) and grey As (space group R-3m).", "Magnetism: no moments survive from a start with parallel spins.", "Band gap (BEEF-vdW): none, so it is a metal. The density of states at the Fermi level, averaged over about 0.1 eV, is 0.36 per eV per atom."]}, "run_times": {"this_calculation": ["The learned potential PET-MAD, first guess at the structure, which DFT may not use (5 atoms): 10 s on 4 vCPUs (Intel Xeon).", "VASP, BEEF-vdW single point (5 atoms, 49 k-points, spin-polarised, light settings): 31 s on 16 vCPUs (AMD EPYC).", "The learned potential PET-OMat, finite-difference Hessian to precondition DFT's relaxation, 2 runs (5 atoms): 6 to 9 s each on 4 vCPUs (AMD EPYC).", "VASP, BEEF-vdW relaxation, 2 runs (5 atoms): 2.4 min (432 k-points, 3 steps) and 3.4 min (200 k-points, 5 steps) on 16 vCPUs (AMD EPYC).", "VASP, BEEF-vdW single point with band energies (5 atoms, 432 k-points, bands at 104 k-points): 86 s on 16 vCPUs (AMD EPYC).", "Together these used 2.1 vCPU-hours."]}}